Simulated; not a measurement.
{"subject": "A step of wet etching: the Si–O bond of SiH₂(OSiH₃)–OSiH₃, attacked in water by HF₂⁻, with 3 further water molecules", "context": "The cluster is a free molecule that stands for one site of hydrogen silsesquioxane, with no lattice to hold it. The etchant is met in buffered and dilute HF. Clusters and etchants are crossed systematically, so this needn't be a workable etch, and one step's rate isn't a film's etch rate.", "cluster_smiles": "[SiH3]O[SiH2:1][O:2][SiH3]", "etchant_smiles": "[F-:3].F", "numbered_atoms": "1 is the centre, 2 leaves it, and 3 or an atom like it attacks. Protons on N, O, S and halogens are free to move, so the names are of the starting forms.", "total_charge": -1, "method": {"search": "A learned potential (OrbMol-v2), with a correction for the solvent that we fitted to DFT, searched at random for the complexes, intermediates and saddles, with protons passing directly or by way of the other molecules. It kept only paths on which the named etchant breaks the named bond, though a water may bind the centre too, and which leave the cluster's other bonds whole. So an attack by another of the molecules, on another bond or on a capping group may be faster. Most of that search ran on a quicker network that we taught to copy the potential, which then refined the lowest. All structures are closed shells, so no path by way of radicals, or of the solid's own electrons and holes, was searched.", "structures_and_vibrations": "B3LYP-D4 in PySCF, in a C-PCM continuum of water with SMD's radii (but at least 2 Å for metals), then converged the lowest candidates, followed each saddle downhill to both its ends by relaxations in short steps, and gave the vibrations, by differences of its forces. Its basis is def2-SVP on H to F, and def2-TZVP on heavier atoms without the main groups' f functions, with diffuse functions on N, chalcogens and halogens. Every structure, vibration and energy here is from DFT or beyond. ", "energies": "Final energies are single points by PySCF, in the def2-TZVPD basis with density fitting, in SMD's continuum of water at 25 °C, with SMD18's radii for Br and I and at least 2 Å for each metal. Elements past Kr have def2's scalar-relativistic core potentials, and there is no other relativity, no spin–orbit coupling and no counterpoise correction. The second continuum is C-PCM, with 1.2 times the van der Waals radii (1.32 Å for H, and at least 2.4 Å for metals) and no surface tensions. The values in a vacuum are on the same structures. There most ions with two or more negative charges don't bind their last electrons, which only the basis holds in. CCSD(T) is a composite estimate of its basis limit in a vacuum, with ωB97M-V's solvation energy added: Hartree–Fock in quadruple zeta, MP2's correlation extrapolated from triple and quadruple zeta (both by PySCF), and Psi4's DLPNO-CCSD(T) less its local MP2 in triple zeta, with its normal cut-offs, but for a tight one on pairs and looser ones on triples. The bases are jun-cc-pV(n+d)Z for H, B to F and Al to Cl, cc-pwCVnZ for the d block, and aug-cc-pwCVnZ less its highest diffuse shell for the heavier p block, with core potentials from Cu on. The d block's outer cores and the heavier p block's d shells are correlated, and other cores are frozen. On 14 small reactions of ours, the local approximation was 0.014 eV (0.6% of their mean size) from canonical CCSD(T) on average, and at most 0.04 eV (3%), and bound every complex a little too weakly.", "charges_and_bond_orders": "Charges, Wiberg's bond orders (both in intrinsic atomic orbitals) and frontier levels are ωB97M-V's in SMD. Atoms are numbered by their lines in that point's own structure, and angles are in degrees.", "free_energies": "A free energy adds to each method's energy the zero-point and thermal terms of a rigid rotor and harmonic oscillator, with Grimme's free-rotor entropy for soft modes, at 1 mol/L. Each state is the lowest arrangement that was found for it, with no symmetry number or entropy of conformers, so values are for one bond. Changes of conformer and of hydrogen bonds, the moves of protons away from an intermediate's centre or within the reactants' and products' complexes, and a metal's uptake of water are all taken to be fast.", "barriers_and_rates": "The barrier is the largest rise in free energy along the path, from the separate reactants, their complex, or any intermediate that is reached before that rise's top. B3LYP-D4, with estimated thermal terms, judges which minima off the path are so reached. But where such a minimum seemed deep enough to raise the barrier, and its way in lay within about 30 kJ/mol of that top, ωB97M-V at 25 °C settles it for all methods. Every method's barrier is along the path that is lowest by ωB97M-V, which needn't be its own lowest. Rates are Eyring's, with no tunnelling or recrossing. The continuum is that of pure water at 25 °C at every temperature, which is a rough stand-in for a hot or concentrated bath, and its own entropy is counted in the energy. Bringing molecules together costs a gas's entropy here, so a barrier from the separate reactants probably grows too fast with temperature, by roughly 15 kJ/mol in 100 K, and these rates give no reliable activation energy."}, "known_errors": "These calculations missed their check against measurements, in every method. On 31 measured rates of molecules in water, ωB97M-V's barriers are 13 kJ/mol (17%) off on average, which is over a hundredfold in rate. It orders 49 of 53 clearly different pairs of molecules' rates rightly, but its differences are about as far off as the measured ones are large. Against 19 etch rates of Si, Ge and their compounds, each taken as one site's barrier, it's 27 kJ/mol (30%) off, and orders only 16 of 21 clear pairs rightly, so it doesn't predict selectivities. Its 22 activation energies are 30 kJ/mol (51%) too low on average. No molecule tested an oxidation, fluoride's attack on Si, or any bond of Si or Ge but Si–O, and nothing tested HfO₂, ZrO₂, a low-k film or any III–V compound but AlN. For Si–O bonds, ωB97M-V's barriers are 13 kJ/mol (19%) too high on average for four methylsiloxanes with H₃O⁺ and OH⁻, but 30 (30%) too low against six etch rates of silica. In our own tests, three new searches in place of the one, with an earlier and less thorough way of following them up, moved 102 barriers by 4 kJ/mol (6%) on average, 13 of them by over 10, and by at most 26. Converging and vibrating the structures again in a triple-zeta basis on every atom moved 21 smaller cases' barriers by 1.2 kJ/mol (1.4%) on average, and by at most 4. The forces leave out the grid's response. Adding it, on a finer grid, moved 34 structures' free energies by 0.3 kJ/mol on average (0.4% of a typical barrier), and by at most 3.", "separate_reactants": {"about": "The zero of every level is the cluster alone at 1 mol/L, and the etchant together with its waters at 1 mol/L, each in the continuum. The etchant's waters are arranged as in a further search, for forms with fewer hydrogen bonds, whose softer vibrations lower the free energy. ", "cluster": {"centre": "Si3", "centre's_charge": 1.41, "centre's_neighbours": [{"atoms": "Si3–O4", "group": "O(Si), which leaves", "length_ang": 1.635, "bond_order": 0.73, "charge": -1.02, "hydrogen_bonds_accepted": 0}, {"atoms": "Si3–O2", "group": "O(Si)", "length_ang": 1.636, "bond_order": 0.73, "charge": -1.02, "hydrogen_bonds_accepted": 0, "angle_from_the_leaving_atom": 110}, {"atoms": "Si3–H9", "group": "H", "length_ang": 1.476, "bond_order": 0.88, "charge": -0.2, "angle_from_the_leaving_atom": 108}, {"atoms": "Si3–H10", "group": "H", "length_ang": 1.477, "bond_order": 0.87, "charge": -0.2, "angle_from_the_leaving_atom": 110}], "highest_filled_eV": -10.707, "lowest_empty_eV": 0.926}, "etchant_with_its_waters": {"molecules": "HF₂⁻ + 3 H₂O", "highest_filled_eV": -11.33, "imaginary_modes_counted_as_real_per_cm": ["52i"]}}, "mechanism": "associative: the centre takes a new group, and the bond breaks afterwards", "lowest_path_found": [{"point": "the reactants' complex", "molecules": "Si₃H₈O₂ + HF₂⁻ + 3 H₂O", "free_energy_at_25_C_kJ_per_mol": {"ωB97M-V": 45.3, "PBE0-D3(BJ)": 41.5, "r²SCAN-D4": 39.2, "LC-ωPBE-D3(BJ)": 47.3, "CCSD(T)": 51.0, "ωB97M-V in C-PCM": 43.4}, "energy_without_thermal_terms_by_ωB97M-V_kJ_per_mol": -25.1, "centre": "Si3", "centre's_charge": 1.37, "centre's_neighbours": [{"atoms": "Si3–O4", "group": "O(Si), which leaves", "length_ang": 1.642, "bond_order": 0.73, "charge": -1.01, "hydrogen_bonds_accepted": 1}, {"atoms": "Si3–O2", "group": "O(Si)", "length_ang": 1.645, "bond_order": 0.72, "charge": -1.01, "hydrogen_bonds_accepted": 1, "angle_from_the_leaving_atom": 109}, {"atoms": "Si3–H14", "group": "H", "length_ang": 1.471, "bond_order": 0.89, "charge": -0.17, "angle_from_the_leaving_atom": 107}, {"atoms": "Si3–H15", "group": "H", "length_ang": 1.478, "bond_order": 0.87, "charge": -0.19, "angle_from_the_leaving_atom": 110}]}, {"point": "saddle 1", "what": "Between the two ends of its descents, Si3–F7 forms.", "unstable_mode_per_cm": "72i", "that_mode_mostly_changes": ["Si3–F7"], "free_energy_at_25_C_kJ_per_mol": {"ωB97M-V": 53.6, "PBE0-D3(BJ)": 57.8, "r²SCAN-D4": 52.1, "LC-ωPBE-D3(BJ)": 59.1, "CCSD(T)": 62.1, "ωB97M-V in C-PCM": 51.7}, "energy_without_thermal_terms_by_ωB97M-V_kJ_per_mol": -21.2, "centre": "Si3", "centre's_charge": 1.34, "centre's_neighbours": [{"atoms": "Si3–O4", "group": "O(Si), which leaves", "length_ang": 1.647, "bond_order": 0.71, "charge": -1.01, "hydrogen_bonds_accepted": 0}, {"atoms": "Si3–O2", "group": "O(Si)", "length_ang": 1.71, "bond_order": 0.61, "charge": -1.01, "hydrogen_bonds_accepted": 1, "angle_from_the_leaving_atom": 101}, {"atoms": "Si3–F7", "group": "F", "length_ang": 2.221, "bond_order": 0.2, "charge": -0.61, "hydrogen_bonds_accepted": 2, "angle_from_the_leaving_atom": 83}, {"atoms": "Si3–H14", "group": "H", "length_ang": 1.473, "bond_order": 0.87, "charge": -0.2, "angle_from_the_leaving_atom": 113}, {"atoms": "Si3–H15", "group": "H", "length_ang": 1.467, "bond_order": 0.87, "charge": -0.2, "angle_from_the_leaving_atom": 117}]}, {"point": "intermediate 1", "what": "an adduct", "molecules": "Si₃H₈O₂F⁻ + HF + 3 H₂O", "free_energy_at_25_C_kJ_per_mol": {"ωB97M-V": 42.5, "PBE0-D3(BJ)": 43.9, "r²SCAN-D4": 35.1, "LC-ωPBE-D3(BJ)": 49.0, "CCSD(T)": 51.7, "ωB97M-V in C-PCM": 41.4}, "energy_without_thermal_terms_by_ωB97M-V_kJ_per_mol": -43.2, "centre": "Si3", "centre's_charge": 1.35, "centre's_neighbours": [{"atoms": "Si3–O4", "group": "O(Si), which leaves", "length_ang": 1.786, "bond_order": 0.53, "charge": -1.02, "hydrogen_bonds_accepted": 1}, {"atoms": "Si3–O2", "group": "O(Si)", "length_ang": 1.701, "bond_order": 0.63, "charge": -1.0, "hydrogen_bonds_accepted": 1, "angle_from_the_leaving_atom": 92}, {"atoms": "Si3–F7", "group": "F", "length_ang": 1.808, "bond_order": 0.4, "charge": -0.64, "hydrogen_bonds_accepted": 1, "angle_from_the_leaving_atom": 178}, {"atoms": "Si3–H14", "group": "H", "length_ang": 1.48, "bond_order": 0.86, "charge": -0.22, "angle_from_the_leaving_atom": 90}, {"atoms": "Si3–H15", "group": "H", "length_ang": 1.484, "bond_order": 0.85, "charge": -0.22, "angle_from_the_leaving_atom": 93}]}, {"point": "saddle 2", "what": "Between the two ends of its descents, Si3–O4 breaks and H22 moves from F7 to O4.", "unstable_mode_per_cm": "101i", "that_mode_mostly_changes": ["O4–H22", "F7–H22"], "free_energy_at_25_C_kJ_per_mol": {"ωB97M-V": 44.9, "PBE0-D3(BJ)": 48.8, "r²SCAN-D4": 39.0, "LC-ωPBE-D3(BJ)": 51.3, "CCSD(T)": 53.1, "ωB97M-V in C-PCM": 47.1}, "energy_without_thermal_terms_by_ωB97M-V_kJ_per_mol": -31.3, "centre": "Si3", "centre's_charge": 1.37, "centre's_neighbours": [{"atoms": "Si3–O4", "group": "O(Si), which leaves", "length_ang": 1.959, "bond_order": 0.38, "charge": -0.92, "hydrogen_bonds_accepted": 2}, {"atoms": "Si3–O2", "group": "O(Si)", "length_ang": 1.68, "bond_order": 0.66, "charge": -1.0, "hydrogen_bonds_accepted": 1, "angle_from_the_leaving_atom": 88}, {"atoms": "Si3–F6", "group": "F", "length_ang": 1.717, "bond_order": 0.48, "charge": -0.65, "hydrogen_bonds_accepted": 0, "angle_from_the_leaving_atom": 178}, {"atoms": "Si3–H14", "group": "H", "length_ang": 1.474, "bond_order": 0.87, "charge": -0.21, "angle_from_the_leaving_atom": 85}, {"atoms": "Si3–H15", "group": "H", "length_ang": 1.477, "bond_order": 0.85, "charge": -0.22, "angle_from_the_leaving_atom": 87}], "other_changing_bonds": [{"atoms": "O4–H22", "length_ang": 1.225, "bond_order": 0.4}, {"atoms": "F7–H22", "length_ang": 1.127, "bond_order": 0.42}]}, {"point": "the products' complex", "molecules": "Si₂H₅OF₂⁻ + SiH₄O + 3 H₂O", "free_energy_at_25_C_kJ_per_mol": {"ωB97M-V": 13.9, "PBE0-D3(BJ)": 22.6, "r²SCAN-D4": 12.5, "LC-ωPBE-D3(BJ)": 25.5, "CCSD(T)": 21.3, "ωB97M-V in C-PCM": 15.9}, "energy_without_thermal_terms_by_ωB97M-V_kJ_per_mol": -72.5, "centre": "Si3", "centre's_charge": 1.42, "centre's_neighbours": [{"atoms": "Si3–O4", "group": "OH(Si), which leaves", "length_ang": 3.871, "bond_order": 0, "charge": -0.9, "hydrogen_bonds_accepted": 1}, {"atoms": "Si3–O2", "group": "O(Si)", "length_ang": 1.687, "bond_order": 0.66, "charge": -1.01, "hydrogen_bonds_accepted": 1}, {"atoms": "Si3–F6", "group": "F", "length_ang": 1.809, "bond_order": 0.4, "charge": -0.61, "hydrogen_bonds_accepted": 2}, {"atoms": "Si3–F7", "group": "F", "length_ang": 1.736, "bond_order": 0.46, "charge": -0.66, "hydrogen_bonds_accepted": 0}, {"atoms": "Si3–H14", "group": "H", "length_ang": 1.48, "bond_order": 0.86, "charge": -0.23}, {"atoms": "Si3–H15", "group": "H", "length_ang": 1.481, "bond_order": 0.86, "charge": -0.23}]}], "barrier": {"at_25_C_kJ_per_mol": {"ωB97M-V": 53.6, "PBE0-D3(BJ)": 57.8, "r²SCAN-D4": 52.1, "LC-ωPBE-D3(BJ)": 59.1, "CCSD(T)": 62.1, "ωB97M-V in C-PCM": 51.7}, "range_over_the_methods_kJ_per_mol": 10.4, "that_range_as_percent_of_ωB97M-V's_barrier": 19, "by_ωB97M-V_it_runs": "from the separate reactants to saddle 1", "its_parts_by_ωB97M-V_kJ_per_mol": {"energy_in_a_vacuum": -45.7, "the_continuum": 24.4, "zero_point_energy": 12.4, "thermal_enthalpy": -4.3, "minus_T_times_entropy": 66.7}, "the_same_rise_by_the_structures'_B3LYP-D4_kJ_per_mol": 59.0}, "rates": [{"celsius": 25, "barrier_by_ωB97M-V_kJ_per_mol": 53.6, "log10_of_the_rate_per_second_with_1_mol_per_L_of_etchant": {"ωB97M-V": 3.4, "PBE0-D3(BJ)": 2.7, "r²SCAN-D4": 3.7, "LC-ωPBE-D3(BJ)": 2.4, "CCSD(T)": 1.9, "ωB97M-V in C-PCM": 3.7}, "log10_of_the_dilute_rate_constant_from_the_separate_reactants_by_ωB97M-V_L_per_mol_s": 3.4}, {"celsius": 80, "barrier_by_ωB97M-V_kJ_per_mol": 65.3, "log10_of_the_rate_per_second_with_1_mol_per_L_of_etchant": {"ωB97M-V": 3.2, "PBE0-D3(BJ)": 2.6, "r²SCAN-D4": 3.4, "LC-ωPBE-D3(BJ)": 2.4, "CCSD(T)": 2.0, "ωB97M-V in C-PCM": 3.5}}], "net_reaction": {"about": "That bond's reaction with the neutral reagent, between separate molecules in the continuum with no explicit water, each at 1 mol/L but for water, which is pure. Against eight measured equilibria, ωB97M-V's net reactions are 28 kJ/mol (109%) too favourable for the four in which HF replaces a borate's OH, and 6 (47%) off on average for the rest. Against the NBS tables (Wagman et al., J. Phys. Chem. Ref. Data 11, Suppl. 2, 1982), ωB97M-V in SMD hydrates a lone HF 14 kJ/mol (43%) too weakly, and a water 4 kJ/mol (16%) too strongly, which by itself makes the side with HF too high.", "smiles": "F + [SiH3]O[SiH2]O[SiH3] >> F[SiH2]O[SiH3] + O[SiH3]", "free_energy_at_25_C_kJ_per_mol": {"ωB97M-V": -27.2, "PBE0-D3(BJ)": -24.4, "r²SCAN-D4": -29.2, "LC-ωPBE-D3(BJ)": -23.3, "CCSD(T)": -25.1, "ωB97M-V in C-PCM": -24.3}, "energy_without_thermal_terms_by_ωB97M-V_kJ_per_mol": -23.5}, "other_saddles_or_held_points": {"about": "These are the structures' own B3LYP-D4 energies, with no thermal terms, above the reactants' complex. None is on the paths above.", "list": [{"between": ["intermediate 1", "an adduct"], "is_a_saddle": true, "energy_kJ_per_mol": 8.7, "changing_bonds_ang": ["O–H 1.22", "F–H 1.13"]}, {"between": ["the products' complex", "an adduct"], "is_a_saddle": true, "energy_kJ_per_mol": 10.4, "changing_bonds_ang": ["Si–O 2.30"]}]}, "starts_in_the_search": 9763, "series": ["Si–OSiH₃, with OSiH₃ or H on the centre, in which what changes is the number of H groups on the centre", "SiH₂(OSiH₃)–OSiH₃ with each etchant"], "structures_ang": {"the separate cluster": ["Si 0.548 -2.071 0.782", "O 0.091 -0.633 1.444", "Si -0.015 0.991 1.271", "O 0.068 1.395 -0.311", "Si -0.510 1.224 -1.845", "H 1.959 -2.357 1.134", "H 0.407 -2.004 -0.694", "H -0.331 -3.131 1.326", "H 1.122 1.634 1.957", "H -1.312 1.419 1.835", "H 0.535 0.589 -2.682", "H -1.727 0.377 -1.837", "H -0.835 2.566 -2.381"], "the reactants' complex": ["Si 0.947 2.702 -1.936", "O 0.843 1.200 -1.236", "Si 1.699 0.122 -0.335", "O 1.122 0.123 1.202", "Si 0.711 1.174 2.421", "F -0.574 -3.733 -0.516", "F -1.447 -2.436 -2.179", "O -2.471 -0.507 1.344", "O -0.375 -2.363 1.767", "O -1.870 0.063 -1.335", "H 0.616 2.570 -3.372", "H -0.024 3.597 -1.269", "H 2.325 3.222 -1.769", "H 1.482 -1.228 -0.881", "H 3.120 0.526 -0.335", "H -0.262 2.168 1.914", "H 1.933 1.869 2.893", "H 0.122 0.374 3.514", "H -1.011 -3.088 -1.353", "H -1.794 -1.186 1.556", "H -2.272 -0.264 0.412", "H -0.413 -2.882 0.927", "H 0.296 -1.677 1.606", "H -1.705 -0.846 -1.682", "H -0.999 0.499 -1.359"], "saddle 1": ["Si -3.134 0.686 -0.852", "O -1.811 0.652 0.129", "Si -0.202 1.226 0.046", "O 0.480 0.129 -0.975", "Si 0.365 -1.350 -1.669", "F 2.859 2.512 -1.933", "F 1.866 2.027 0.140", "O 2.989 -0.095 1.316", "O -1.612 -1.455 1.957", "O 1.131 -2.158 1.848", "H -4.283 0.136 -0.097", "H -3.429 2.080 -1.273", "H -2.902 -0.139 -2.066", "H -0.402 2.551 -0.566", "H 0.134 1.097 1.468", "H -0.708 -2.159 -1.043", "H 1.662 -2.053 -1.526", "H 0.063 -1.186 -3.113", "H 2.425 2.300 -1.043", "H 3.614 -0.470 0.678", "H 2.613 0.699 0.865", "H -1.846 -1.121 2.836", "H -1.775 -0.700 1.351", "H 0.207 -1.830 1.875", "H 1.696 -1.381 1.647"], "intermediate 1": ["Si -1.744 -0.862 -1.754", "O -0.421 -0.412 -0.871", "Si 0.620 -1.304 0.135", "O 1.981 -0.190 -0.174", "Si 2.616 0.262 -1.618", "F -2.343 1.453 1.947", "F -0.745 -2.426 0.514", "O -0.653 2.069 0.354", "O -2.582 -1.335 2.247", "O 1.814 1.974 1.473", "H -1.962 0.204 -2.762", "H -2.960 -0.975 -0.915", "H -1.502 -2.149 -2.451", "H 0.660 -0.966 1.575", "H 1.313 -2.454 -0.496", "H 1.942 1.472 -2.158", "H 2.487 -0.829 -2.622", "H 4.056 0.579 -1.438", "H 0.218 2.159 0.825", "H -1.610 1.724 1.270", "H -0.537 1.266 -0.208", "H -1.940 -1.738 1.626", "H -2.482 -0.372 2.119", "H 1.971 1.132 0.973", "H 1.803 1.718 2.408"], "saddle 2": ["Si 1.454 3.277 0.353", "O 0.841 1.749 0.197", "Si 0.929 0.595 -1.021", "O -0.708 -0.199 -0.294", "Si -2.089 0.699 -0.032", "F 2.368 1.240 -1.697", "F -0.292 -1.856 1.322", "O -1.100 -2.455 -2.147", "O -0.335 -4.188 -0.047", "O 0.745 0.332 2.755", "H 0.770 3.894 1.513", "H 1.182 4.075 -0.867", "H 2.914 3.247 0.608", "H 1.560 -0.698 -0.695", "H 0.148 0.860 -2.247", "H -3.264 -0.191 -0.191", "H -2.099 1.273 1.334", "H -2.142 1.787 -1.035", "H 0.571 -4.521 -0.136", "H -0.831 -3.149 -1.507", "H -1.027 -1.634 -1.625", "H -0.490 -1.076 0.534", "H -0.258 -3.398 0.535", "H 0.406 -0.531 2.451", "H 0.748 0.869 1.940"], "the products' complex": ["Si 2.781 -0.865 -0.951", "O 1.513 0.159 -0.657", "Si 1.491 1.826 -0.400", "O -0.929 -0.305 1.741", "Si 0.003 -1.673 1.838", "F -0.220 1.690 0.170", "F 3.132 2.010 -0.933", "O -2.600 1.217 -1.177", "O -3.587 -0.306 0.953", "O -0.802 -0.786 -2.085", "H 3.390 -0.614 -2.279", "H 3.819 -0.751 0.102", "H 2.225 -2.237 -0.935", "H 0.995 2.682 -1.500", "H 1.843 2.309 0.955", "H 1.424 -1.337 2.099", "H -0.086 -2.485 0.602", "H -0.545 -2.448 2.975", "H -2.682 -0.349 1.341", "H -3.060 0.723 -0.461", "H -1.795 1.557 -0.739", "H -0.631 0.431 1.151", "H -4.117 0.181 1.602", "H -1.515 -0.150 -1.862", "H -0.045 -0.477 -1.551"]}, "run_times": ["search by a learned potential (OrbMol-v2) plus a model of solvation (25 atoms): 566 s on 32 vCPUs (AMD EPYC).", "convergence of saddles, with the descents to their ends, by B3LYP-D4 in C-PCM water, in PySCF, 4 runs (25 atoms): 420 to 734 s each on 8 vCPUs (AMD EPYC).", "relaxation of the lowest candidates by B3LYP-D4 in C-PCM water, in PySCF, 3 runs (25 atoms): 339 to 392 s each on 8 vCPUs (AMD EPYC, Intel Xeon).", "vibrations by B3LYP-D4 in C-PCM water, in PySCF, 5 runs (25 atoms): 516 to 848 s each on 16 vCPUs (AMD EPYC, Intel Xeon).", "search by a learned potential (OrbMol-v2) plus a model of solvation, 2 runs (12 to 13 atoms): 119 to 333 s each on 16 vCPUs (AMD EPYC).", "relaxation of the lowest candidates by B3LYP-D4 in C-PCM water, in PySCF, 5 runs (2 to 13 atoms): 12 to 205 s each on 4 vCPUs (AMD EPYC).", "vibrations by B3LYP-D4 in C-PCM water, in PySCF, 5 runs (2 to 13 atoms): 7 to 270 s each on 4 vCPUs (AMD EPYC, Intel Xeon).", "search by a learned potential (OrbMol-v2) plus a model of solvation, 3 runs (2 to 9 atoms): 11 to 202 s each on 4 vCPUs (AMD EPYC).", "def2-TZVPD single points in PySCF, in four functionals in SMD water, and in ωB97M-V also in C-PCM and a vacuum, 10 runs (2 to 25 atoms): 11 to 749 s each on 4 vCPUs (AMD EPYC, Intel Xeon)."]}